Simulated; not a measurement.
{"series": "TiHI3* + H* → TiI3* + H2*, on the clean faces of conductors", "what_changes": "the face", "about": "These values are gathered from the members' own records, and the series may have further members that aren't given here. A pair of members is compared in the methods that have both. The methods disagree on it if two put it in opposite orders, each by more than any stated margin, and it's otherwise too close to tell if one is within that margin. Signs are counted likewise. A percentage is null where the mean size is within the margin. Agreement between methods doesn't show that they're right.", "quantities": [{"quantity": "the reaction's energy, in eV", "methods_and_checks": ["Plane-wave PAW DFT. rev-vdW-DF2 made the structures and vibrations, from starts that learned potentials proposed, and r²SCAN+rVV10, optB88-vdW and RPBE are single points on those structures. optB88-vdW is close kin to rev-vdW-DF2, so their agreement shows little, and RPBE has no dispersion, so it binds large fragments too weakly. A star marks what is adsorbed. Each fragment is alone in its cell on a clean face, where a film that grows is crowded and rough. Energies are electronic, with no zero-point energy unless they say so. Against 9 binding energies of H, O and small molecules on Ru, Rh and Ir, derived from measurements, the mean absolute error was 0.33 eV (29% of the mean size) in rev-vdW-DF2, 0.49 (43%) in r²SCAN+rVV10, 0.33 (29%) in optB88-vdW and 0.29 (25%) in RPBE. In rev-vdW-DF2, all of them were too strong. RPBE's error is mostly that of NH₃ and two alkanes, which it binds too weakly or not at all. In rev-vdW-DF2, 7 differences between them of over 0.2 eV (0.61 on average) were 25% off, and 100% had the right sign. So rev-vdW-DF2 missed our pass mark (0.2 eV and 25%, with differences under 50% off and 85% right in sign). Trends between faces are barely tested. No measured case had a halogen, a precursor or a large ligand, or was on Mo or a compound. In all 26 whole reactions that were checked against tabulated enthalpies (of metal halides, carbonyls and RuO₄), all four methods put the way from the gaseous precursor to the film too far uphill, by a mean 1.6 to 1.9 eV a molecule (47% to 57% of the mean size). Their spread doesn't show this error, and how it's shared among the steps is unknown."], "members": [{"member": "Al₃Ti(110)", "rev-vdW-DF2": 0.52, "r²SCAN+rVV10": 0.51, "optB88-vdW": 0.51, "RPBE": 0.29}, {"member": "γ-TiAl(110)", "rev-vdW-DF2": 1.0, "r²SCAN+rVV10": 1.15, "optB88-vdW": 0.99, "RPBE": 0.77}], "agreement": {"margin": 0.05, "all methods but RPBE": {"on_each_member's_sign": {"agree": 2, "disagree": 0}, "on_each_pair's_order": {"agree": 1, "disagree": 0}}, "all methods": {"on_each_member's_sign": {"agree": 2, "disagree": 0}, "on_each_pair's_order": {"agree": 1, "disagree": 0}}, "r²SCAN+rVV10 against rev-vdW-DF2": {"on_each_member's_sign": {"agree": 2, "disagree": 0}, "on_each_pair's_order": {"agree": 1, "disagree": 0}, "mean_difference": 0.07, "mean_absolute_difference_as_percent_of_the_mean_size": 10.5, "mean_absolute_difference_in_changes_between_members_as_percent_of_their_mean_size": 33.3}, "optB88-vdW against rev-vdW-DF2": {"on_each_member's_sign": {"agree": 2, "disagree": 0}, "on_each_pair's_order": {"agree": 1, "disagree": 0}, "mean_difference": -0.01, "mean_absolute_difference_as_percent_of_the_mean_size": 1.3, "mean_absolute_difference_in_changes_between_members_as_percent_of_their_mean_size": 0.0}, "RPBE against rev-vdW-DF2": {"on_each_member's_sign": {"agree": 2, "disagree": 0}, "on_each_pair's_order": {"agree": 1, "disagree": 0}, "mean_difference": -0.23, "mean_absolute_difference_as_percent_of_the_mean_size": 30.3, "mean_absolute_difference_in_changes_between_members_as_percent_of_their_mean_size": 0.0}}}, {"quantity": "the barrier, as the rise from the reactants to the highest of them, the top and the products, in eV", "methods_and_checks": ["Plane-wave PAW DFT. rev-vdW-DF2 made the structures and vibrations, from starts that learned potentials proposed, and r²SCAN+rVV10, optB88-vdW and RPBE are single points on those structures. optB88-vdW is close kin to rev-vdW-DF2, so their agreement shows little, and RPBE has no dispersion, so it binds large fragments too weakly. A star marks what is adsorbed. Each fragment is alone in its cell on a clean face, where a film that grows is crowded and rough. Energies are electronic, with no zero-point energy unless they say so. Against 15 barriers of small molecules on Ru, Rh, Ir and NiAl, derived from measurements (three are those of functionals that match molecular beams, one of them RPBE), the mean absolute error was 0.41 eV (46% of the mean size) in rev-vdW-DF2, 0.50 (55%) in r²SCAN+rVV10, 0.35 (39%) in optB88-vdW and 0.16 (18%) in RPBE. On average rev-vdW-DF2 put the 7 from the gas 0.56 eV (77%) too low, the 5 splittings on the surface 0.29 eV (31%) too low and the 3 recombinations 0.28 eV (22%) too high. In rev-vdW-DF2, 29 differences between them of over 0.2 eV (0.87 on average) were 58% off, and 86% had the right sign. So rev-vdW-DF2 missed our pass mark (0.2 eV and 25%, with differences under 50% off and 85% right in sign). RPBE met it. Trends between faces are barely tested. No measured case had a halogen, a precursor or a large ligand, or was on Mo or a silicide. In all 26 whole reactions that were checked against tabulated enthalpies (of metal halides, carbonyls and RuO₄), all four methods put the way from the gaseous precursor to the film too far uphill, by a mean 1.6 to 1.9 eV a molecule (47% to 57% of the mean size). Their spread doesn't show this error, and how it's shared among the steps is unknown."], "members": [{"member": "Al₃Ti(110)", "note": "The top has a moment in r²SCAN+rVV10 that differs from rev-vdW-DF2's by over 2 μB, so that energy may include the slab's own magnetism. ", "rev-vdW-DF2": 0.87, "r²SCAN+rVV10": 0.78, "optB88-vdW": 0.86, "RPBE": 0.67}, {"member": "γ-TiAl(110)", "rev-vdW-DF2": 1.38, "r²SCAN+rVV10": 1.45, "optB88-vdW": 1.42, "RPBE": 1.32}], "agreement": {"margin": 0.05, "all methods but RPBE": {"on_each_member's_sign": {"agree": 2, "disagree": 0}, "on_each_pair's_order": {"agree": 1, "disagree": 0}}, "all methods": {"on_each_member's_sign": {"agree": 2, "disagree": 0}, "on_each_pair's_order": {"agree": 1, "disagree": 0}}, "r²SCAN+rVV10 against rev-vdW-DF2": {"on_each_member's_sign": {"agree": 2, "disagree": 0}, "on_each_pair's_order": {"agree": 1, "disagree": 0}, "mean_difference": -0.01, "mean_absolute_difference_as_percent_of_the_mean_size": 7.1, "mean_absolute_difference_in_changes_between_members_as_percent_of_their_mean_size": 31.4}, "optB88-vdW against rev-vdW-DF2": {"on_each_member's_sign": {"agree": 2, "disagree": 0}, "on_each_pair's_order": {"agree": 1, "disagree": 0}, "mean_difference": 0.015, "mean_absolute_difference_as_percent_of_the_mean_size": 2.2, "mean_absolute_difference_in_changes_between_members_as_percent_of_their_mean_size": 9.8}, "RPBE against rev-vdW-DF2": {"on_each_member's_sign": {"agree": 2, "disagree": 0}, "on_each_pair's_order": {"agree": 1, "disagree": 0}, "mean_difference": -0.13, "mean_absolute_difference_as_percent_of_the_mean_size": 11.6, "mean_absolute_difference_in_changes_between_members_as_percent_of_their_mean_size": 27.5}}}]}